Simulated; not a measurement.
{"formula": "Ba4In2Te2S5", "space_group": "P4/mbm", "property": "thermal expansion", "method": {"name": "the quasi-harmonic approximation to first order (Grüneisen's relation), by finite displacements in r²SCAN+rVV10", "program": "The DFT code for the forces and stresses, with our own scripts for the phonons and their sums", "known_error": "In our test of r²SCAN on 31 insulators without moments, mostly simple and all bonded in three dimensions, the mean coefficient near 300 K was typically 9% from the measured one, and nine in ten were within 20%, while the seven whose axes were compared, all uniaxial, were typically 1 × 10⁻⁶/K off along an axis and 4 at worst, which a crystal that expands more may exceed."}, "notes": ["The phonons are frozen waves at one special wavevector, in a supercell of 52 atoms, with the crystal pulled and pushed by up to 0.8%.", "The modes and the stiffness are kept as at 0 K, so above 300 K a real crystal's coefficient usually rises further than these do.", "The full quasi-harmonic approximation, which lets the crystal soften as it swells, tends to overshoot in insulators. Here the full approximation takes each frequency as a straight line in the strain. In our test on seven cubic crystals, a fifth to a third of its rise over the first-order value came from that simplification.", "The listed modes are at the volume of 0 K, and their Grüneisen parameters are for pressure from all sides. A single mode's is less sure than a group's, above all at a low frequency.", "Left out are defects, melting and other changes of phase, and any anharmonicity beyond the modes' shift with strain.", "A mean coefficient is over the directions, and at one temperature unless a range is named. The bulk moduli are Reuss's bound. Those at 0 and 300 K are the static lattice's at those temperatures' volumes, so they have only the softening that comes from swelling. The modes are grouped by frequency, and their Grüneisen parameters are weighted by heat capacity. Those, the thermal pressures and any compliances are at the volume of 0 K with zero-point motion, and the mean coefficient is the thermal pressure over three times the modulus there.", "The values leave out spin–orbit coupling.", "The remaining notes are on the crystal's structure and ground state.", "The gap in r²SCAN+rVV10 is typically 20 to 30% too narrow, by our tests.", "With spin–orbit coupling a gap in r²SCAN+rVV10 is usually too narrow, so it needn't be nearer the real one than the gap without."], "caution": "Some of these results are doubtful; see the notes after them.", "structure": {"cell": {"a": 8.37, "c": 11.042}, "sites": [["Ba", "4e", 0, 0, 0.2815], ["Ba", "4g", 0.1576, 0.6576, 0], ["In", "4f", 0, 0.5, 0.3396], ["Te", "4h", 0.185, 0.685, 0.5], ["S", "2a", 0, 0, 0], ["S", "8k", 0.3433, 0.8433, 0.1952]], "relaxed_in": "r²SCAN+rVV10", "starting_structure": "a calculated one from the Materials Project"}, "values": {"mean_linear_expansion_at_300_K_1e-6_per_K": 15.9, "expansion_by_axis_at_300_K_1e-6_per_K": {"a": 18.2, "b": 18.2, "c": 11.3}, "thermal_pressure_by_axis_at_300_K_MPa_per_K": {"a": 1.8, "b": 1.8, "c": 1.7}, "compliances_at_0_K_per_TPa": {"S11 + S12": 13.5, "S13": -3.9, "S33": 14.9}, "mean_linear_expansion_by_temperature_1e-6_per_K": {"100 K": 12.7, "200 K": 15.2, "300 K": 15.9, "400 K": 16.1, "500 K": 16.3, "700 K": 16.4, "1000 K": null, "1300 K": null}, "mean_linear_expansion_from_300_to_1000_K_1e-6_per_K": null, "fully_quasi_harmonic_expansion_at_300_K_1e-6_per_K": 17.2, "mean_gruneisen_parameter_at_300_K": 1.36, "mean_frequency_by_third_of_the_modes_cm-1": {"lowest": 62, "middle": 118, "highest": 229}, "gruneisen_parameter_by_third_of_the_modes": {"lowest": 1.6, "middle": 1.5, "highest": 1.0}, "part_of_mean_expansion_by_third_of_the_modes_1e-6_per_K": {"lowest": 6.5, "middle": 5.8, "highest": 3.6}, "thermal_pressure_at_300_K_MPa_per_K": 1.8, "zero_point_swelling_percent_of_volume": 0.43, "volume_at_300_K_Å3_per_atom": 30.21, "density_at_300_K_g_per_cm3": 5.05, "static_bulk_modulus_GPa": 38, "bulk_modulus_at_0_K_GPa": 38, "bulk_modulus_at_300_K_GPa": 36, "heat_capacity_at_constant_pressure_at_300_K_J_per_K_mol_atoms": 24.3, "specific_heat_at_300_K_J_per_g_K": 0.264, "calculated_wavevectors": [{"at": "X", "modes_as_cm-1_and_gruneisen_parameter": [[38, 2.2], [38, 2.2], [38, 1.4], [38, 1.4], [54, 1.0], [54, 1.0], [55, 1.7], [55, 1.7], [61, 1.4], [61, 1.4], [65, 1.8], [65, 1.8], [65, 1.6], [65, 1.6], [67, 1.7], [67, 1.7], [69, 1.9], [69, 1.9], [69, 1.8], [69, 1.8], [75, 1.6], [75, 1.6], [76, 1.3], [76, 1.3], [80, 1.3], [80, 1.3], [84, 1.5], [84, 1.5], [89, 1.2], [89, 1.2], [93, 1.2], [93, 1.2], [96, 0.9], [96, 0.9], [107, 1.1], [107, 1.1], [107, 1.7], [107, 1.7], [123, 1.4], [123, 1.4], [129, 1.6], [129, 1.6], [138, 1.0], [138, 1.0], [139, 1.6], [139, 1.6], [142, 2.0], [142, 2.0], [143, 2.1], [143, 2.1], [149, 1.7], [149, 1.7], [155, 0.9], [155, 0.9], [157, 1.2], [157, 1.2], [162, 1.1], [162, 1.1], [166, 1.4], [166, 1.4], [176, 0.83], [176, 0.83], [189, 0.87], [189, 0.87], [207, 1.35], [207, 1.35], [215, 0.41], [215, 0.41], [216, 1.27], [216, 1.27], [318, 0.97], [318, 0.97], [334, 0.84], [334, 0.84], [336, 0.84], [336, 0.84], [349, 0.75], [349, 0.75]]}]}, "ground_state": {"method": "r²SCAN+rVV10", "program": "dft", "energy_above_hull_meV_per_atom": 0, "magnetic_order": "none"}, "notes_on_the_results": {"notes": ["As a check, another set that samples the zone more coarsely (one special wavevector, in a supercell of 52 atoms) gives a mean coefficient of 15.8 × 10⁻⁶/K and a mean Grüneisen parameter of 1.35, both at 300 K. Along an axis the two sets' coefficients differ by up to 0.4 × 10⁻⁶/K. Both sets were chosen by the learned potentials PET-OMAD and PET-MAD, which give 16.4 and 16.2 × 10⁻⁶/K for the mean coefficient at 300 K, on structures that the potentials relaxed and DFT didn't.", "By 1000 K its length along an axis has changed by over 1.7%, beyond which this first-order theory isn't trusted. At face value, and if the crystal stays solid, its mean coefficients in 10⁻⁶/K are 16.4 at 1000 K, 16.5 at 1300 K and an average of 16.3 from 300 to 1000 K, none of which is counted as a result.", "In the coarser set of wavevectors, the Grüneisen parameters of the groups of modes differ by up to 0.08, and their mean frequencies by up to 1%.", "No mode at these wavevectors has a negative Grüneisen parameter.", "In DFT the crystal has no imaginary mode at the wavevectors that were calculated for these numbers, near the volume that zero-point motion gives it. It is stable throughout the zone in the learned potentials PET-OMAD, PET-MAD and PET-OMat, on structures that the potentials relaxed and DFT didn't.", "A separate calculation of its harmonic spectrum, by frozen waves, found no imaginary mode at its own wavevectors."]}, "run_times": {"this_property": ["The learned potential PET-OMAD, relaxation, and quasi-harmonic phonons in supercells (26-atom unit cell): 4.6 min on 4 vCPUs (AMD EPYC).", "The learned potential PET-MAD, relaxation, and quasi-harmonic phonons in supercells (26-atom unit cell): 5.1 min on 4 vCPUs (AMD EPYC).", "The learned potential PET-OMat, relaxation, and quasi-harmonic phonons in supercells (26-atom unit cell): 4.4 min on 4 vCPUs (AMD EPYC).", "r²SCAN+rVV10 single point, 22 runs (26 atoms, 36 k-points): 28 to 48 s each on 4 vCPUs (Intel Xeon), summing to 13 min.", "r²SCAN+rVV10 single point, 72 runs (52 atoms): from 29 s (16 k-points) to 1.9 min (18 k-points, 533 eV cutoff) on 16 vCPUs, summing to 84 min.", "Together these used 24 vCPU-hours."]}}